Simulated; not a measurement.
{"formula": "Mn4ZnInC2", "space_group": "P-6m2", "property": "relaxed structure and formation energy", "method": {"name": "r²SCAN", "program": "dft", "known_error": "On magnetic metals in our tests, it missed measured formation enthalpies by 0.08 eV per atom and volumes by 2% on average. Its competing phases and elements may have used any of our builds. Put on one zero, their energies agreed within 0.13 meV per atom in nine of ten, but about one magnetic run in fifty ended in another state."}, "notes": ["A learned potential took the relaxation's first steps, and DFT finished it. No distortion of lower symmetry was looked for, except any that an order of spins or orbitals brings, so the crystal may be unstable against one.", "The hull is built from a list of measured and predicted phases of these elements, in the same method. Most of those were relaxed by a learned potential and then loosely by DFT, which in a few left the potential's cell as it was.", "In our tests the cohesive energies of 22 transition metals missed by 0.4 eV per atom on average, and a compound carries its elements' errors in proportion.", "The states at the Fermi level are averaged over about 0.1 eV.", "A label such as Mn1 counts that element's sites, in the structure's order.", "Our list of phases has no other structure of this formula, so none was compared.", "r²SCAN can give a metal moments that are too large, or that the real one lacks, and can choose the wrong order."], "values": {"formation_energy_eV_per_atom": -0.061, "energy_above_hull_meV_per_atom": 39, "cohesive_energy_eV_per_atom": 4.06, "band_gap_eV": 0.0, "states_at_fermi_level_per_eV_per_atom": 0.28, "unenhanced_sommerfeld_coefficient_mJ_per_K2_per_mol_of_atoms": 0.65, "density_g_per_cm3": 7.21, "volume_Å3_per_atom": 12.2, "magnetic_order": "antiferromagnetic", "kind_of_order_is_decided_in_this_method": true, "net_moment_μB_per_formula_unit": 0.0, "dimensions_of_bonding": 3, "is_polar": false, "nearest_neighbours_Å": {"Mn–C": 1.99, "Mn–Zn": 2.7, "Mn–In": 2.86}, "neighbours": {"Mn1": "3 C at 2.00 Å, 9 Mn (3 at 2.69 and 6 at 2.95 Å) and 3 In at 2.86 Å", "Mn2": "3 C at 1.99 Å, 9 Mn (3 at 2.69 and 6 at 2.95 Å) and 3 Zn at 2.70 Å", "Zn": "6 Mn at 2.70 Å and 6 Zn at 2.95 Å [anticuboctahedron]", "In": "6 Mn at 2.86 Å and 6 In at 2.95 Å [anticuboctahedron]", "C": "6 Mn (3 at 1.99 and 3 at 2.00 Å) [CMn₆ octahedron, angles 85 to 95°]"}, "lowest_mixture_of_other_formulas": [{"formula": "Mn3InC", "space_group": "Pm-3m", "share_of_atoms": 0.625, "formation_energy_eV_per_atom": -0.112, "structure_is_from": "the Materials Project"}, {"formula": "Mn3ZnC", "space_group": "Pm-3m", "share_of_atoms": 0.156, "formation_energy_eV_per_atom": -0.117, "structure_is_from": "the Materials Project"}, {"formula": "MnZn3", "space_group": "Pm-3m", "share_of_atoms": 0.125, "formation_energy_eV_per_atom": -0.101, "structure_is_from": "the Materials Project"}, {"formula": "C", "share_of_atoms": 0.094}], "energy_above_that_mixture_meV_per_atom": 39}, "structure": {"cell": {"a": 2.95, "c": 12.952}, "sites": [["Mn", "2g", 0, 0, 0.3223], ["Mn", "2h", "1/3", "2/3", 0.1618], ["Zn", "1a", 0, 0, 0], ["In", "1d", "1/3", "2/3", 0.5], ["C", "2i", "2/3", "1/3", 0.2417]], "relaxed_in": "r²SCAN", "before_relaxation": {"source": "a calculated one from the Open Quantum Materials Database", "space_group": "P-6m2", "cell": {"a": 2.957, "c": 12.746}, "sites": [["Mn", "2g", 0, 0, 0.3207], ["Mn", "2h", "1/3", "2/3", 0.1635], ["Zn", "1a", 0, 0, 0], ["In", "1d", "1/3", "2/3", 0.5], ["C", "2i", "2/3", "1/3", 0.2414]]}}, "notes_on_the_results": {"notes": ["Through its 3 C, each Mn shares edges with 3 Mn, and corners with 9 Mn (Mn–C–Mn 95 to 180°). That count leaves out Zn and In.", "The formation energy is relative to antiferromagnetic δ-Mn (lower in r²SCAN than its usual form), hcp Zn, tetragonal In and graphite.", "Its electrons could fill whole bands, but these overlap the next by at least 1.18 eV."]}, "run_times": {"relaxation_and_ground_state": ["The learned potential PET-OMat, first guess at the structure, which DFT may not use (8 atoms): 8 s on 4 vCPUs (AMD EPYC).", "r²SCAN single point, 18 runs: from 8 s (8 atoms, 432 k-points, light settings) to 26 s (8 atoms, 1,156 k-points, spin-polarised) on 4 vCPUs (AMD EPYC), summing to 5.0 min.", "r²SCAN single point, 10 runs (spin-polarised): from 10 s (16 atoms, 216 k-points, light settings) to 16 s (16 atoms, 288 k-points, light settings) on 16 vCPUs (AMD EPYC), summing to 2.0 min.", "r²SCAN relaxation, 7 runs (spin-polarised): from 11 s (8 atoms, 507 k-points, 5 steps) to 29 s (16 atoms, 180 k-points, 9 steps) on 16 vCPUs (AMD EPYC), summing to 2.2 min.", "r²SCAN single point with band energies (8 atoms, 1,156 k-points, bands at 259 k-points, spin-polarised): 19 s on 16 vCPUs (AMD EPYC).", "Together these used 94 vCPU-minutes."]}}